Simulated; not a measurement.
{"formula": "AgZnPS4", "space_group": "Pna2_1", "property": "doping limits", "method": {"name": "r²SCAN supercells of the charged native defects, at one k-point, corrected for their size, and set against HSE06's band edges", "program": "VASP 6.6.1, with our DFT code for the band edges and the permittivity, and pydefect 0.10.1 for the correction", "known_error": "Where two crystals' limits differed by 0.75 eV or more, the one with the lower value had reached the higher measured carrier density in 26 of 26 p-type pairs, mostly against three oxides, and 36 of 47 n-type ones, and in wide gaps the limits can be too hopeful by 0.7 eV or more."}, "notes": ["The limits are from vacancies of Ag, Zn, P and S; the vacancy of a whole PS₄ ion; interstitial Ag, Zn, P and S; the antisites S on Ag, S on Zn, S on P, Ag on S, Zn on S, Zn on Ag, P on Ag, P on Zn, Ag on Zn, Zn on P and P on S. Of the sites of S, only three were calculated. Net charges are in brackets, with any spin. With its electrons paired, each is taken at its usual charges, or, if it has none, at growing charges of both signs, up to one that is too great for it, and beyond 4 only as far as its ions' full charges lead. Unpaired electrons are tried where one of those states has a level for them. A listed state needn't be the defect's stable one anywhere in the gap, and at a high charge may include carriers that the host traps beside it. No molecular ion was calculated as an interstitial. The supercell has 56 atoms, and its images lie 9.8 Å apart. There, at one mean-value k-point, away from Γ, VASP relaxed 106 defect structures with PBEsol, and then, with r²SCAN, each defect's best at each charge that it held. A relaxation stops, often at its first step in the second functional, once it is predicted to gain under 4 meV more in the first or 8 meV in the second, and that gain is counted. One that runs out of steps may have up to 50 meV left. The size correction (after Kumagai and Oba) uses a static permittivity of 8.4 to 8.7 by axis.", "A limit is the Fermi level at which the first of these native defects costs nothing, and says nothing of whether a dopant dissolves or is shallow.", "The remaining notes are on the crystal's structure and ground state.", "r²SCAN puts Cu's and Ag's filled d levels too high, so such a compound's gap is typically 0.6 to 1.1 eV too narrow, and can close."], "values": {"host_band_gap_eV": 3.4, "p_type_limit_above_valence_band_eV": 0.43, "n_type_limit_below_conduction_band_eV": 1.76, "growth_for_these_limits": "the best for each doping"}, "structure": {"cell": {"a": 12.589, "b": 7.609, "c": 6.117}, "sites": [["Ag", "4a", 0.0731, 0.2195, 0], ["Zn", "4a", 0.1589, 0.4846, 0.4966], ["P", "4a", 0.0952, 0.7314, 0.9945], ["S", "4a", 0.0624, 0.2326, 0.4133], ["S", "4a", 0.113, 0.7482, 0.3295], ["S", "4a", 0.168, 0.9465, 0.8549], ["S", "4a", 0.1696, 0.5099, 0.881]], "relaxed_in": "r²SCAN", "starting_structure": "a measured one from the Crystallography Open Database"}, "ground_state": {"method": "r²SCAN", "program": "our DFT code", "energy_above_hull_meV_per_atom": 0, "magnetic_order": "none"}, "notes_on_the_results": {"notes": ["Aligned by the mean electrostatic potential, HSE06's valence-band top lies 0.48 eV below r²SCAN's, and its conduction-band bottom 0.27 eV above r²SCAN's, whose gap is 2.64 eV with the supercell's settings. The chemical potentials are bounded by the crystal's competing phases, calculated in our DFT code with r²SCAN at 0 K. Any lower form of its own formula is ignored.", "p-type limit: 0.43 eV, counted from the valence-band top into the gap. With the Fermi level there, interstitial Ag (+) and Zn on Ag (+) cost nothing. This is in the growth that favours p-type doping most, with chemical potentials, counted from the elements at 0 K, of −0.49 eV for Ag, −2.02 eV for Zn, −0.80 eV for P and 0.00 eV for S, in equilibrium with elemental S and solid P₂S₇ from the Materials Project.", "In that growth, with the Fermi level at the valence-band top, the formation energies, in the order in which the donors would pin it, are −0.43 eV for interstitial Ag (+), −0.43 eV for Zn on Ag (+), −0.64 eV for interstitial Zn (2+), 0.22 eV for P on Zn (3+), 0.43 eV for the S vacancy (2+), 0.88 eV for Ag on S (3+), 0.71 eV for P on Zn (2+, spin 1/2), 2.19 eV for interstitial P (5+), 0.91 eV for P on Ag (2+), 1.95 eV for interstitial P (4+, spin 1/2), 2.10 eV for Zn on S (4+), 1.83 eV for Zn on S (3+, spin 1/2), 1.86 eV for the PS₄ vacancy (3+), 1.45 eV for Ag on S (2+, spin 1/2), 1.63 eV for Zn on S (2+), 0.97 eV for Ag on S (+), 0.99 eV for the S vacancy (+, spin 1/2), 1.01 eV for S on Ag (+), 2.07 eV for S on Zn (2+), 1.31 eV for interstitial Zn (+, spin 1/2), 1.49 eV for S on P (+), 1.53 eV for S on Zn (+, spin 1/2), 1.63 eV for P on Ag (+, spin 1/2), 4.01 eV for the PS₄ vacancy (2+, spin 1/2) and 3.23 eV for Zn on S (+, spin 1/2). Where a defect costs more at a greater charge, by these energies it never takes that charge with the Fermi level in the gap. For a lower form of Ag on S (3+) there is only a rough estimate from PBEsol, by which it would pin the Fermi level later. Interstitial Ag (+) has 4 S at 2.48 to 2.53 Å.", "n-type limit: 1.76 eV, counted from the conduction-band bottom into the gap. With the Fermi level there, the Ag vacancy (−) and Ag on Zn (−) cost nothing. This is in the growth that favours n-type doping most, with chemical potentials, counted from the elements at 0 K, of −0.29 eV for Ag, −1.65 eV for Zn, −0.12 eV for P and −0.31 eV for S, in equilibrium with solid ZnS from the Materials Project and solid Ag₂ZnP₂S₆ from the Materials Project.", "In that growth, with the Fermi level at the conduction-band bottom, the formation energies, in the order in which the acceptors would pin it, are −1.76 eV for the Ag vacancy (−), −1.76 eV for Ag on Zn (−), −3.06 eV for the Zn vacancy (2−), −1.50 eV for Zn on P (3−), −1.87 eV for the P vacancy (4−, spin 1/2), −0.46 eV for P on S (−), −1.86 eV for the P vacancy (5−), −0.21 eV for the Zn vacancy (−, spin 1/2), −0.09 eV for Zn on P (2−, spin 1/2), −0.14 eV for Ag on S (3−), 0.01 eV for the S vacancy (2−), 0.32 eV for Zn on S (4−), 0.30 eV for interstitial S (2−), 0.71 eV for interstitial S (3−, spin 1/2), 0.52 eV for Zn on S (2−), 0.99 eV for the S vacancy (−, spin 1/2), 1.08 eV for Ag on S (−), 1.93 eV for interstitial S (−, spin 1/2) and 2.10 eV for Zn on S (−, spin 1/2). Where a defect costs more at a greater charge, by these energies it never takes that charge with the Fermi level in the gap. Around the Ag vacancy (−), its 4 nearest S (at first 2.53 to 2.62 Å away) move about 0.05 Å inwards.", "HSE06 often falls short in a gap this wide. DD-RSH-CAM, a hybrid whose exact exchange follows the crystal's screening in r²SCAN, puts the band edges 3.9 eV apart, by our DFT code and without spin–orbit coupling. With its edges in place of HSE06's, the same defects would give a p-type limit of 0.74 eV and an n-type limit of 1.97 eV. In our tests on four oxides and nitrides, published n-type limits lay within about 0.2 eV of DD-RSH-CAM's, and three p-type ones between the two hybrids'.", "S on Ag (3+), S on Ag (2+), S on Zn (4+), S on Zn (3+), P on Ag (4+) and P on Ag (3+) are left out, since each doesn't hold that charge here, and takes electrons from the valence band or from distant atoms. Ag on S (2−) and Zn on S (3−) are left out, since each doesn't hold that charge here, and gives electrons to the conduction band or to distant atoms. Whether a defect holds a charge was tested only in PBEsol or r²SCAN, so a state that is left out might be held with the Fermi level between r²SCAN's band edge and HSE06's. The p-type limit lies beyond r²SCAN's own band edge, so such a state could pin the Fermi level sooner. A hole or an electron in a wide orbital that is made of a band's own states is taken to move with that band's edge from r²SCAN to HSE06. The formation energies above include that change, which is 0.96 eV for S on Zn (2+), 0.48 eV for S on Zn (+, spin 1/2), 0.48 eV for Ag on S (2+, spin 1/2) and 0.48 eV for the Zn vacancy (−, spin 1/2)."]}, "run_times": {"this_property": ["Our DFT code, r²SCAN single point (28 atoms, 18 k-points): 26 s on 4 vCPUs (AMD EPYC).", "Our DFT code, HSE06 single point with band energies (28 atoms, 18 k-points, bands at 5 k-points): 3.5 min on 32 vCPUs (AMD EPYC).", "Our DFT code, r²SCAN single point with band energies (28 atoms, 32 k-points, bands at 4 k-points): 37 s on 4 vCPUs (AMD EPYC).", "Our DFT code, r²SCAN DFPT Γ-point phonons, permittivity and Born charges with their ground state (28 atoms, 36 k-points, further k-points of its own for the field's response): 5.1 min on 16 vCPUs (AMD EPYC).", "pydefect, finite-size charge corrections, 150 runs: 2 to 4 s each on 4 vCPUs, summing to 5.7 min.", "Our DFT code, r²SCAN DFPT permittivity and Born charges with their ground state (28 atoms, 36 k-points, further k-points of its own for the field's response): 1.7 min on 16 vCPUs (AMD EPYC).", "Our DFT code, RPA@r²SCAN dielectric matrix at one q-point with its ground state (28 atoms, 2 k-points, 2,444 empty bands, 100 eV screening cutoff): 2.7 min on 16 vCPUs (AMD EPYC).", "Our DFT code, DD-RSH-CAM single point (28 atoms, 18 k-points): 2.0 min on 32 vCPUs (AMD EPYC).", "Our DFT code, DD-RSH-CAM's screened stand-in single point with band energies (28 atoms, 18 k-points, bands at 5 k-points): 3.9 min on 32 vCPUs (AMD EPYC).", "Its runs, timed or not, include those on the perfect crystal, and any on an element, but not those behind its hull of competing phases."]}}